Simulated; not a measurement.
{"formula": "KTi2Br7", "space_group": "P2_1/m", "property": "magnetic ground state among collinear orders", "method": {"name": "r²SCAN+U+rVV10 (U = 1.4 eV on Ti)", "program": "dft", "known_error": "On oxides and halides with a U in our tests, it told rightly whether a magnet has a net moment or is an antiferromagnet in 158 of 184, missed measured ordered moments by 0.3 μB on average, and gave an order to 10 of 11 that really have none. Its competing phases and elements may have used any of our builds. Put on one zero, their energies agreed within 0.13 meV per atom in nine of ten, but about one magnetic run in fifty ended in another state."}, "notes": ["The moments are spins alone, and a site's is that within a sphere whose radius is about 0.4 of its atom's shortest bond.", "In our tests on five chlorides and bromides, the gap in r²SCAN with a U was up to 1.5 eV too narrow.", "A U can give moments to a compound with one d electron that really has none, as it does the metal SrVO₃, and VO₂, whose ions really pair."], "caution": "Some of these results are doubtful; see the notes after them.", "structure": {"cell": {"a": 6.589, "b": 12.131, "c": 7.434, "beta": 91.22}, "sites": [["K", "2e", 0.0932, 0.25, 0.3686], ["Ti", "4f", 0.4003, 0.1097, 0.8542], ["Br", "2e", 0.0928, 0.25, 0.8682], ["Br", "2e", 0.551, 0.25, 0.62], ["Br", "2e", 0.56, 0.25, 0.0946], ["Br", "4f", 0.2381, -0.0046, 0.6249], ["Br", "4f", 0.2614, 0.4997, 0.1246]], "relaxed_in": "r²SCAN+U+rVV10 (U = 1.4 eV on Ti)", "starting_structure": "a guess, made by putting other elements into a known structure and scaling its cell"}, "values": {"magnetic_order": "antiferromagnetic", "kind_of_order_is_decided_in_this_method": true, "net_moment_μB_per_formula_unit": 0.0, "site_moments_μB": {"Ti": [0.84, -0.84]}, "list_of_orders": [{"order": "the ground state's order (spins opposed in none of the Ti–Ti pairs at 3.39 Å, all at 3.73 Å, all at 6.05 Å and all at 6.32 Å)", "energy_meV_per_magnetic_atom": -4.7}, {"order": "spins opposed in none of the Ti–Ti pairs at 3.39 Å, all at 3.73 Å, none at 6.05 Å and all at 6.32 Å", "energy_meV_per_magnetic_atom": -4.6}, {"order": "spins opposed in none of the Ti–Ti pairs at 3.39 Å, all at 3.73 Å, none at 6.05 Å and none at 6.32 Å", "energy_meV_per_magnetic_atom": -4.5}, {"order": "spins opposed in none of the Ti–Ti pairs at 3.39 Å, all at 3.73 Å, all at 6.05 Å and none at 6.32 Å", "energy_meV_per_magnetic_atom": -4.5}, {"order": "spins opposed in all of the Ti–Ti pairs at 3.39 Å, all at 3.73 Å, none at 6.05 Å and none at 6.32 Å", "energy_meV_per_magnetic_atom": -3.3}, {"order": "parallel spins", "energy_meV_per_magnetic_atom": 0}]}, "ground_state": {"method": "r²SCAN+U+rVV10", "program": "dft", "energy_above_hull_meV_per_atom": 6}, "notes_on_the_results": {"notes": ["By their coarse meshes of k-points, the list's energies can be several meV off.", "Spins are parallel out to 3.40 Å, and opposed in all of the Ti–Ti pairs at 3.66 Å. The spins form alternating (101) layers, 2.5 Å apart.", "This is the lowest state found from 18 collinear starts. The list's distances and energies, per Ti, are from rougher runs with fewer k-points, on the structure relaxed from parallel spins. With the two compared states relaxed and with the full k-points, this state lies 7.9 meV per Ti below parallel spins. The list leaves out further states, from −3.2 up.", "The electrons with a U may settle in several states, and this is the lowest that a search found in this cell. A run that starts from free atoms' orbitals, with high parallel spins, ends instead in another insulating state. That lies 5 meV per atom above the lowest state that a search of the orbitals finds, with both on a starting guess that a learned potential had relaxed and DFT hadn't."]}}